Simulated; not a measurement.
{"formula": "GaC4N2H4Cl3", "space_group": "C2/c", "property": "Seebeck coefficient against doping and temperature", "of": {"carriers": "holes"}, "method": {"name": "Boltzmann equation at a constant relaxation time, on HSE06's bands with spin–orbit coupling", "program": "The DFT code and BoltzTraP2 26.3.1", "known_error": "In our only tests with gaps over 1 eV in r²SCAN, on three oxides and TiCoSb, whose gaps reach 2.2 eV, it fell short of all 14 measured coefficients, typically by a third. Our tests had bands that were fitted to HSE06's levels at fewer k-points. Our checks add no k-points between the lines that a note describes, so a value can occasionally be off by several times what they show, above all where many bands cross near an edge, as in a supercell."}, "notes": ["Each mass is that of one parabolic band with as many holes and the same conductivity or Seebeck coefficient.", "The values without an axis are for grains of all orientations side by side. In so low a symmetry the axes are the conductivity's principal ones, which are found anew at each doping and temperature.", "While one sign of carrier conducts, the coefficient depends on how the relaxation time changes with energy, and not on its length. The second set of values has scattering in proportion to the density of states, which in doped crystals missed measurements by more, nearly always falling short, and sometimes had the wrong sign.", "Doping only moves the Fermi level in the static crystal's bands, which is crude at 10²¹ per cm³. Phonon drag and polarons are left out, and whether the crystal can be so doped or so heated isn't calculated.", "The remaining notes are on the crystal's structure and ground state.", "The gap in r²SCAN+rVV10 is typically 20 to 30% too narrow, by our tests."], "caution": "Some of these results are doubtful; see the notes after them.", "values": {"net_doping_per_cm3": [1e+18, 1e+19, 1e+20, 1e+21], "seebeck_coefficient_microvolt_per_K": {"300 K": [747, 549, 351, 155], "600 K": [804, 606, 407, 209], "900 K": [837, 639, 440, 242]}, "seebeck_coefficient_with_scattering_by_density_of_states_microvolt_per_K": {"300 K": [719, 521, 323, 128], "600 K": [782, 584, 385, 187], "900 K": [820, 621, 423, 225]}, "seebeck_coefficient_by_axis_microvolt_per_K": {"best conducting": {"300 K": [744, 545, 347, 166], "600 K": [812, 614, 416, 217], "900 K": [843, 644, 446, 247]}, "second": {"300 K": [757, 559, 361, 149], "600 K": [798, 599, 401, 202], "900 K": [829, 630, 432, 233]}, "third": {"300 K": [737, 538, 340, 144], "600 K": [798, 600, 401, 204], "900 K": [841, 643, 445, 248]}}, "conductivity_over_relaxation_time_1e18_per_ohm_m_s": {"300 K": [0.0071, 0.071, 0.7, 6.2], "600 K": [0.0043, 0.043, 0.43, 3.9], "900 K": [0.003, 0.03, 0.3, 2.8]}, "conductivity_over_relaxation_time_by_axis_1e18_per_ohm_m_s": {"best conducting": {"300 K": [0.0085, 0.085, 0.84, 7.4], "600 K": [0.0054, 0.054, 0.54, 5.0], "900 K": [0.0039, 0.039, 0.39, 3.7]}, "second": {"300 K": [0.0083, 0.083, 0.82, 7.3], "600 K": [0.0049, 0.049, 0.48, 4.4], "900 K": [0.0033, 0.033, 0.33, 3.0]}, "third": {"300 K": [0.0046, 0.046, 0.45, 3.8], "600 K": [0.0026, 0.026, 0.25, 2.3], "900 K": [0.0018, 0.018, 0.18, 1.6]}}, "fermi_level_below_the_valence_band_top_eV": {"300 K": [-0.18, -0.12, -0.06, 0.01], "600 K": [-0.4, -0.28, -0.16, -0.04], "900 K": [-0.65, -0.47, -0.29, -0.1]}, "conductivity_mass_in_electron_masses": {"300 K": [4.0, 4.0, 4.0, 4.6], "600 K": [6.6, 6.6, 6.6, 7.2], "900 K": [9.4, 9.5, 9.5, 10]}, "seebeck_mass_in_electron_masses": {"300 K": [7.1, 7.1, 7.1, 6.4], "600 K": [5.5, 5.5, 5.5, 5.2], "900 K": [4.8, 4.8, 4.8, 4.6]}, "highest_power_factor_over_relaxation_time_1e10_W_per_m_K2_s": {"300 K": 15, "600 K": 17, "900 K": 16}, "doping_at_that_power_factor_per_cm3": {"300 K": 7e+20, "600 K": 1e+21, "900 K": 1e+21}, "seebeck_coefficient_at_that_power_factor_microvolt_per_K": {"300 K": 187, "600 K": 209, "900 K": 242}, "gap_of_these_bands_eV": 4.51}, "structure": {"cell": {"a": 10.996, "b": 6.298, "c": 11.473, "beta": 101.4}, "sites": [["Ga", "4e", 0, 0.2205, 0.25], ["C", "8f", 0.1699, 0.0883, 0.4858], ["C", "8f", 0.2367, 0.3966, 0.4139], ["N", "8f", 0.1572, 0.2345, 0.4002], ["H", "8f", 0.1062, 0.0445, 0.9737], ["H", "8f", 0.2259, 0.4844, 0.8446], ["Cl", "4e", 0, 0.8728, 0.25], ["Cl", "8f", 0.1098, 0.3799, 0.135]], "relaxed_in": "r²SCAN+rVV10", "starting_structure": "a measured one from the Crystallography Open Database"}, "ground_state": {"method": "r²SCAN+rVV10", "program": "dft", "energy_above_hull_meV_per_atom": 205, "magnetic_order": "none"}, "notes_on_the_results": {"notes": ["HSE06's levels were calculated at every k-point. A rough fit to them, from r²SCAN's bands, served only to choose the first of those k-points.", "The bands have a gap of 4.51 eV, against a gap of 3.49 eV in r²SCAN with spin–orbit coupling.", "Within 0.3 eV of their top, the valence bands have maxima at the zone-boundary point k = (1, 0, 0) (one valley), at the zone-boundary point k = (0.5, 0.5, −0.5) (one valley), at the zone-boundary point k = (0.5, 0.5, −0.5) (2 valleys, 0.06 eV lower), at Γ (one valley, 0.10 eV lower) and further off at other points. Here k is in the reciprocal axes of the conventional cell. Valleys with a barrier of under 15 meV between them count as one. Where two bands cross, the interpolation can make the crossing look like a valley.", "The sums count the calculated bands' states within 1.2 eV of the band edges, with BoltzTraP2's limit on the Fermi function's argument (fd._FD_XMAX) set to 60. For the second set, our script finds the mean squared velocity at each energy in bins of 0.005 meV, on up to eight randomly shifted k-meshes.", "BoltzTraP2 interpolated the bands from 361 k-points that symmetry leaves distinct, and misses further points near the edges by about 1 meV. The crystal's lattice planes lie up to 11.2 Å apart, so each k-point near a band edge was put on a line of 12 across the zone, at right angles to those planes. As a check, the sums were repeated with lines of half as many, and with a Fourier series that is smoother from one line to the next, each time with other random shifts. That changes the given tables of Seebeck coefficients and conductivities by 3% or less, with a coefficient's size taken as at least 86 μV/K and at most 500.", "The highest power factor is sought among the dopings of 10¹⁷ to 10²¹ per cm³ that give the coefficient the carriers' own sign, and leave the Fermi level within 0.5 eV of the gap. At 600 and 900 K it is still rising at one of those limits."]}, "run_times": {"this_property": ["r²SCAN single point (28 atoms, 24 k-points): 10 s on 4 vCPUs (AMD EPYC).", "r²SCAN single point (28 atoms, 108 k-points): 11 s on 16 vCPUs (AMD EPYC).", "r²SCAN single point with band energies, 3 runs (28 atoms, 24 k-points): from 7 s (bands at 32 k-points) to 16 s (bands at 79 k-points) on 16 vCPUs (AMD EPYC), summing to 30 s.", "r²SCAN+SOC single point with band energies, 4 runs (28 atoms, 24 k-points): from 11 s (bands at 6 k-points) to 52 s (bands at 106 k-points) on 16 vCPUs (AMD EPYC), summing to 1.7 min.", "Gaussian-process model of a hybrid's correction to the bands, 4 runs: 1 to 2 s each on 4 vCPUs (Intel Xeon), summing to 6 s.", "HSE06+SOC single point with band energies, 3 runs (28 atoms, 15 k-points, light settings): from 62 s (bands at 12 k-points) to 1.8 min (bands at 18 k-points) on 32 vCPUs (AMD EPYC), summing to 3.9 min.", "HSE06+SOC single point with band energies, 6 runs (28 atoms, 15 k-points, light settings): from 5.4 min (bands at 8 k-points) to 24 min (bands at 88 k-points) on 32 vCPUs (Intel Xeon), summing to 81 min.", "BoltzTraP2, band interpolation and Boltzmann transport, 3 runs (28 atoms, 18 bands): from 22 s (184 irreducible k-points) to 25 s (361 irreducible k-points) on 4 vCPUs (AMD EPYC), summing to 70 s.", "BoltzTraP2, band interpolation and search for valleys (28 atoms, 18 bands, 92 irreducible k-points): 3 s on 4 vCPUs (AMD EPYC).", "Together these used 46 vCPU-hours."]}}